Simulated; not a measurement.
{"formula": "Mg8Ir", "space_group": "I4/mmm", "property": "optical response and colour of a metal", "method": {"name": "r²SCAN", "program": "dft", "known_error": "In our tests on 21 metals, its reflectance near 633 nm missed the measured one by 4 percentage points in the median, but by 19 to 28 in copper, TiN and AuAl₂, and in an earlier test by 38 in VN."}, "notes": ["The spectrum is that of independent particles, without local fields or spin–orbit coupling. The free electrons' damping isn't calculated, but taken as 0.1 eV. The transitions between bands are smeared by 0.1 eV, and their lifetimes, which would smooth peaks and dips, are left out.", "A reflectance is a flat surface's at normal incidence, and the colour is that of its mirror reflection in daylight. They and ε are means over polarisations. The film is free-standing and has that mean ε, and the sunlight is AM1.5G. The sphere is far smaller than the wavelength, and a value for a range is a mean over photon energy. The dip is the lowest clear local minimum from 390 to 750 nm, and its place is only rough.", "The lowest plasmon is taken as the first energy at which ε₁ rises through zero with an ε₂ under 2, or under 5 if that zero is sharp. The strongest peak of energy loss can lie far higher. Over 8 eV ε₁ often grazes zero, so the plasmon can be many eV wide, and another zero could have counted. Its energy hasn't been tested against measurement."], "values": {"unscreened_plasma_energy_of_free_electrons_eV": 5.33, "least_unscreened_plasma_energy_over_polarisations_eV": 5.08, "polarisation_of_plasmon_and_onset": "along c", "lowest_plasmon_eV": 12.62, "interband_onset_eV": null, "reflectance_percent": {"450 nm": 72, "550 nm": 71, "633 nm": 70, "650 nm": 70}, "permittivity_at_633_nm": {"ε1": -14, "ε2": 21}, "dip_in_reflectance": {"wavelength_nm": 620, "reflectance_percent": 69}, "interband_ε2": {"0.5 eV": 103, "0.75 eV": 77, "1 eV": 48, "1.25 eV": 32, "1.5 eV": 25, "2 eV": 21, "3 eV": 9.1, "5 eV": 1.9}, "plasmonic_quality_−ε1/ε2_at_633_nm": 0.67, "colour_CIELAB": {"L*": 87, "a*": -1, "b*": -1, "C*": 1}, "sunlight_absorbed_by_an_opaque_piece_percent": 26, "daylight_through_a_10_nm_film_percent": 19, "width_of_hyperbolic_range_eV": 0.0, "absorption_of_a_small_sphere_in_water_um2_per_um3": {"400 to 700 nm": 12, "700 to 1350 nm": 3.5}, "mean_interband_ε2_from_800_to_2500_nm": 54}, "structure": {"cell": {"a": 9.539, "c": 3.946}, "sites": [["Mg", "8h", 0.3494, 0.3494, 0], ["Mg", "8i", 0.3232, 0, 0], ["Ir", "2a", 0, 0, 0]], "relaxed_in": "r²SCAN", "starting_structure": "a calculated one from the Alexandria database"}, "ground_state": {"method": "r²SCAN", "program": "dft", "energy_above_hull_meV_per_atom": 91, "magnetic_order": "none"}, "notes_on_the_results": {"notes": ["The free electrons' plasma energy is 5.33 eV (5.1 across c and 5.8 along c). The plasmon is given for light polarised along c, where the crystal conducts best. With the transitions between bands, the lowest plasmon lies at 12.62 eV, where that polarisation's ε₁ rises through zero and ε₂, with the free electrons' part, is 0.42.", "For light polarised along c, the ε₂ of the transitions between bands is already over 1 at 0.3 eV, the lowest energy that is looked at, so no onset is given. A clear window, in which it stays under 1 just above the plasmon, is looked for only where the plasmon lies under 5 eV.", "At 633 nm, depending on the polarisation, it reflects 71% across c and 67% along c, a contrast of 4 points.", "The absorption of a small sphere of it in water has no strong, clear peak between 0.5 and 5 eV, but rises to 242 μm² per μm³ by 5 eV. The sphere's plasmon needs ε₁ near −3.5 and a small ε₂."]}, "run_times": {"this_property": ["r²SCAN single point with independent-particle optics (9 atoms, 375 k-points, 107 bands, k·p interpolation between the k-points): 58 s on 4 vCPUs (AMD EPYC)."]}}